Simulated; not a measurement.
{"material": "Pd₃Sn with Au on 7 of 15 Pd sites and Sb on 1 of 5 Sn sites", "family": "alloyed compounds of solder joints and wire bonds", "design": {"compound": "Pd3Sn", "pad_additive": "Au", "pad_percent": 50, "solder_additive": "Sb", "solder_percent": 10}, "formula": "Pd8Au7Sn4Sb", "started_from": "a measured structure of the plain compound (Shelton et al., The Canadian Mineralogist 19, 599, 1981; Crystallography Open Database 9004160)", "space_group_of_that_start": "Pm-3m", "method": "r²SCAN, at 0 K, with the cell and atoms relaxed and without spin–orbit coupling", "check_against_measurements": {"summary": "For plain compounds the change of volume passed its check against diffraction, where differences between two missed by 1.6 percentage points (root mean square, 106 crystals), or 2.1 for those of Fe and Co (19). So did an additive's effect on it in alloys without Fe or Co, missing by 0.8 in 10 series. The heat was compared with calorimetry on 52 crystals, and on 11 additions, whose effects it missed by 3.7 kJ for each mole of atoms, against a bar of 2.5, and the energy above rivals is unchecked.", "properties": {"change of volume": {"bar": "missed, with an error in an additive's effect of 1.01 percentage points in alloys with Fe or Co, the only ones that missed, against a bar of 1 and 1.7 for predicting no change", "least_change_taken_as_resolved": "2.2 percentage points"}, "heat of reaction": {"bar": "missed, with an error in a change of 11 kJ for each mole of atoms, against a bar of 8 and 27 for predicting no change", "least_change_taken_as_resolved": "11.1 kJ/mol of atoms"}}}, "warnings": "The compound is in the lowest of the ordered structures that were tried, which isn't always the one that is known, and it may form only when hot or under pressure. Most measured compounds of Cu, Ni, Fe and Co give out more heat than is calculated, so a positive heat needn't mean that one doesn't form. The rivals are the elements and a list of binary compounds, calculated in the same way, with no solid solutions or ternary compounds. Phonons aren't tested.", "volume_change_on_forming_from_the_solid_elements_percent": -8.55, "heat_of_formation_kJ_per_mole_of_atoms": -26.11, "energy_above_its_rivals_kJ_per_mole_of_atoms": 8.75, "rivals_lowest_mixture_by_shares_of_the_atoms": {"Au": 0.35, "Pd2Sn": 0.45, "PdSb": 0.1, "PdSn": 0.1}, "largest_move_of_an_atom_on_relaxing_angstrom": 0.53, "largest_strain_of_the_cells_shape_percent": 6.6, "passes_the_test_of_stability": false, "test_of_stability": "On relaxing, no atom moves by over 0.6 Å and the cell's shape strains by at most 12%. The crystal also lies at most 5 kJ for each mole of atoms above its rivals, or, if the compound without additives already lies above its own rivals, at most 5 kJ more than that.", "volume_cubic_angstrom_per_atom": 17.559, "density_g_per_cm3": 13.366, "structure_before_relaxing": {"cell_angstrom": [[5.817, 0.0, 0.0], [0.0, 7.1244, 0.0], [-2.9085, -2.3748, 8.3962]], "symbols": ["Au", "Au", "Pd", "Sb", "Au", "Au", "Pd", "Sn", "Au", "Pd", "Pd", "Sn", "Au", "Pd", "Pd", "Sn", "Au", "Pd", "Pd", "Sn"], "fractional_positions": [[0.1, 0.9, 0.7], [0.2, 0.3, 0.9], [0.5, 0.0, 0.0], [0.0, 0.0, 0.0], [0.9, 0.1, 0.3], [0.0, 0.5, 0.5], [0.3, 0.2, 0.6], [0.8, 0.2, 0.6], [0.7, 0.3, 0.9], [0.8, 0.7, 0.1], [0.1, 0.4, 0.2], [0.6, 0.4, 0.2], [0.5, 0.5, 0.5], [0.6, 0.9, 0.7], [0.9, 0.6, 0.8], [0.4, 0.6, 0.8], [0.3, 0.7, 0.1], [0.4, 0.1, 0.3], [0.7, 0.8, 0.4], [0.2, 0.8, 0.4]]}, "structure_after_relaxing": {"cell_angstrom": [[5.6412, -0.1951, -0.0452], [-0.2359, 7.1737, -0.3068], [-2.8106, -2.6566, 8.8288]], "symbols": ["Au", "Au", "Pd", "Sb", "Au", "Au", "Pd", "Sn", "Au", "Pd", "Pd", "Sn", "Au", "Pd", "Pd", "Sn", "Au", "Pd", "Pd", "Sn"], "fractional_positions": [[0.06247, 0.89805, 0.6998], [0.19497, 0.28704, 0.92972], [0.53779, 0.00657, -0.00309], [-0.00022, -0.03635, -0.00795], [0.89013, 0.09719, 0.30271], [0.00706, 0.51352, 0.48877], [0.23252, 0.23057, 0.62177], [0.73136, 0.16952, 0.57532], [0.68206, 0.30317, 0.88578], [0.82502, 0.68747, 0.11255], [0.17241, 0.45624, 0.23439], [0.63479, 0.39292, 0.19647], [0.51959, 0.49281, 0.52245], [0.55141, 0.9021, 0.68266], [0.9557, 0.54742, 0.78123], [0.4578, 0.61775, 0.81424], [0.31771, 0.7086, 0.08773], [0.37838, 0.11104, 0.2811], [0.65741, 0.77384, 0.38709], [0.19158, 0.84053, 0.40723]]}, "additives_sites": "One ordered arrangement, the lowest that the learned potential PET-MAD found on relaxing candidates. It also gave the starting volume.", "run_times": ["search of arrangements with the learned potential PET-MAD (20 atoms): 56 s on 16 vCPUs (AMD EPYC).", "r²SCAN relaxation of the cell, 2 runs (20 atoms): 1,126 to 2,060 s each on 16 vCPUs (AMD EPYC).", "r²SCAN bands in the DFT code (20 atoms): 172 s on 16 vCPUs (AMD EPYC)."]}